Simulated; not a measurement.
{"formula": "Cs6PbCl8", "space_group": "R-3", "property": "electric field gradients and quadrupole couplings", "method": {"name": "r²SCAN+rVV10", "program": "dft", "known_error": "In our tests on 74 crystals, 83 quadrupole couplings of various elements lay typically 10% from the measured ones, and within 25% four times in five, though small ones can be far off."}, "notes": ["The gradients are for atoms at rest. Vzz is the tensor's principal value of largest size. A coupling is the size of eQVzz/h, for the isotope's tabulated quadrupole moment Q (Stone, IAEA, INDC(NDS)-0833, 2021). A site's number counts its element's sites in the structure's order.", "Spin–orbit coupling is left out, which can move the gradients at and beside Pb. In our tests it moved some heavy elements' by next to nothing, and Bi's in Bi₂Se₃ by over half.", "We haven't compared a gradient at Pb with measurement, so the known error doesn't cover it.", "The remaining notes are on the crystal's structure and ground state.", "Without spin–orbit coupling, the gap in r²SCAN+rVV10 of a halide of Tl or Pb is typically about 10% too narrow.", "With spin–orbit coupling a gap in r²SCAN+rVV10 is usually too narrow, so it needn't be nearer the real one than the gap without."], "structure": {"cell": {"a": 9.92, "c": 20.004}, "sites": [["Cs", "18f", 0.0168, 0.4079, 0.9174], ["Pb", "3a", 0, 0, 0], ["Cl", "6c", 0, 0, 0.3437], ["Cl", "18f", 0.0081, 0.2465, 0.0811]], "relaxed_in": "r²SCAN+rVV10", "starting_structure": "a calculated one from the Alexandria database"}, "values": {"sites": {"Cs": {"Vzz_1e21_V_per_m2": 3.4, "asymmetry": 0.54, "isotope": "133Cs", "quadrupole_coupling_size_MHz": 0.282, "highest_NQR_line_MHz": 0.058}, "Pb": {"Vzz_1e21_V_per_m2": 2.47, "asymmetry": 0.0}, "Cl1": {"Vzz_1e21_V_per_m2": 0.69, "asymmetry": 0.0, "Vzz_axis": "along c", "isotope": "35Cl", "quadrupole_coupling_size_MHz": 1.36, "highest_NQR_line_MHz": 0.68}, "Cl2": {"Vzz_1e21_V_per_m2": 4.89, "asymmetry": 0.15, "Vzz_axis": "towards a neighbouring Pb", "isotope": "35Cl", "quadrupole_coupling_size_MHz": 9.66, "highest_NQR_line_MHz": 4.85}}}, "ground_state": {"method": "r²SCAN+rVV10", "program": "dft", "energy_above_hull_meV_per_atom": 29, "magnetic_order": "none"}, "notes_on_the_results": {"notes": ["By Löwdin's projections, Cl1's p orbital along the axis of Vzz holds 1.84 electrons, and the two across it 1.83 each on average; Cl2's p orbital along the axis of Vzz holds 1.76 electrons, and the two across it 1.85 each on average. These counts move charge from anions to cations, so they compare only between sites with like neighbours, and to about 0.03 electron. In our tests an imbalance of under 0.2 electron followed the gradient poorly."]}, "run_times": {"this_property": ["r²SCAN+rVV10 single point with electric field gradients (15 atoms, 80 k-points): 9 s on 16 vCPUs (Intel Xeon).", "r²SCAN+rVV10 single point (15 atoms, 80 k-points): 13 s on 16 vCPUs (Intel Xeon).", "Together these used 5.9 vCPU-minutes."]}}